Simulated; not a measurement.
{"formula": "LiVN2", "space_group": "I-42d", "property": "effective masses", "method": {"name": "r²SCAN without spin–orbit coupling or phonons, as the bare bands' conductivity masses, averaged over each edge's carriers at 300 K", "program": "The DFT code and BoltzTraP2 26.3.1", "known_error": "In our tests against HSE06 with spin–orbit coupling, r²SCAN's mean masses were 8% off for the electrons of 12 semiconductors and 13% off for the holes of nine, which were mostly too light."}, "notes": ["A carrier's mass is the harmonic mean over directions.", "The distance to the next band is the least at one k-point, among the states within 0.1 eV of the edge.", "Coordinates of k are in the reciprocal axes of the conventional cell.", "The remaining notes are on the crystal's structure and ground state.", "The gap in r²SCAN is typically 20 to 30% too narrow, by our tests."], "values": {"electron_mass_mₑ": 0.67, "electron_masses_by_direction_mₑ": {"in the ab plane": 0.7, "along c": 0.61}, "electron_density_of_states_mass_mₑ": 0.65, "effective_density_of_conduction_states_at_300_K_per_cm3": 1.3e+19, "conduction_bottom_at": "Γ", "distance_to_the_next_conduction_band_eV": 0.8, "hole_mass_mₑ": 1.7, "hole_masses_by_direction_mₑ": {"in the ab plane": 1.6, "along c": 2.1}, "hole_density_of_states_mass_mₑ": 4.7, "effective_density_of_valence_states_at_300_K_per_cm3": 2.6e+20, "valence_top_at": "near k = (0.56, 0, 0)", "distance_to_the_next_valence_band_eV": 0.23}, "structure": {"cell": {"a": 4.633, "c": 8.373}, "sites": [["Li", "4a", 0, 0, 0], ["V", "4b", 0, 0, 0.5], ["N", "8d", 0.3071, 0.25, 0.125]], "relaxed_in": "r²SCAN", "starting_structure": "a calculated one from the Alexandria database"}, "ground_state": {"method": "r²SCAN", "program": "dft", "energy_above_hull_meV_per_atom": 20, "magnetic_order": "none"}, "notes_on_the_results": {"notes": ["The remaining notes are on the crystal's structure and ground state.", "The crystal lies 20 meV per atom above another structure of this formula, one from the Materials Project in space group Pna2_1."]}, "run_times": {"this_property": ["r²SCAN single point with band energies, 7 runs (8 atoms, 5×5×5 k-mesh): from 2 s (bands at 6 k-points) to 13 s (bands at 320 k-points) on 4 vCPUs (AMD EPYC), summing to 54 s.", "BoltzTraP2, band interpolation and Boltzmann transport (8 atoms, 5 bands, 569 irreducible k-points): 30 s on 4 vCPUs (Intel Xeon).", "Together these used 5.6 vCPU-minutes."]}}